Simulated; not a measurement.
{"formula": "Sc2TiZnO", "space_group": "P4/mmm", "property": "magnetic moments under pressure", "method": {"name": "r²SCAN, from cells of slightly less and more volume with the shape and atoms relaxed, at 0 K", "program": "dft", "known_error": "In our tests of r²SCAN on three strongly magnetic metals, the net moment's fall with pressure was within 12% of the measured one in two of them, but three times too small in YFe₂, and in 29 crystals whose d ln m/d ln V was 1 or more, another meta-GGA found no magnetic order in half, and typically differed by a factor of two in the rest."}, "notes": ["The remaining notes are on the crystal's structure and ground state.", "r²SCAN can give a metal moments that are too large, or that the real one lacks, and can choose the wrong order."], "values": {"log_moment_slope_with_log_volume": 1.71, "hydrostatic_bulk_modulus_GPa": 116}, "structure": {"cell": {"a": 4.325, "c": 4.151}, "sites": [["Sc", "2e", 0, 0.5, 0.5], ["Ti", "1a", 0, 0, 0], ["Zn", "1c", 0.5, 0.5, 0], ["O", "1b", 0, 0, 0.5]], "relaxed_in": "r²SCAN", "starting_structure": "a calculated one from the Alexandria database"}, "ground_state": {"method": "r²SCAN", "program": "dft", "energy_above_hull_meV_per_atom": 58, "magnetic_order": "antiferromagnetic"}, "notes_on_the_results": {"notes": ["With 2% less and more volume (steps of 0.02 in ln V), and the shape and atoms relaxed, in the same magnetic order, the pressure changes by +2.42 and −2.21 GPa, which is a bulk modulus of 116 GPa. Each 1% of volume changes a by 0.35% and c by 0.29%.", "The integral of the spin density's size, which is 0.32 μB per atom, changes by −3.58% when squeezed and by +3.26% when stretched, so d ln m/d ln V is 1.71."]}, "run_times": {"this_property": ["r²SCAN relaxation in a fixed cell, 7 runs (10 atoms, 600 k-points, spin-polarised): from 11 s (1 step) to 34 s (3 steps) on 16 vCPUs (Intel Xeon), summing to 2.7 min."]}}